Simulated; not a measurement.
{"material": "amorphous SiO₂/largely crystalline HfO₂ with an oxide layer of 75% Sn and 25% Ce", "family": "dipole layers between amorphous silica and largely crystalline hafnia", "design": {"dopant": "Sn", "codopant": "Ce", "share": 25}, "added_cations_1e14_per_cm2": {"Ce": 1.81, "Sn": 5.44}, "method": "Learned potentials made this structure. NEP89 quenched the two films, and PET-MAD relaxed them, and then, with every mass set to 25 u, melted the middle of the stack at 5000 K, held it at 3200 K for 4.5 ps, cooled it to 1400 K in 9 ps and then to 100 K, and relaxed it. r²SCAN at 500 eV (PAW, Γ point, dipole correction) then relaxed it for up to 12 steps, towards 0.12 eV/Å. Atoms tagged 0 stayed where the potentials put them, and those tagged 2 moved as one body. The undoped stacks' and crystalline oxides' values were calculated beforehand in the DFT code, with the same PAW files. A threshold shift is the vacuum step of a blank, which is the same stack with a layer of HfO₂, less this stack's.", "check_against_measurements": "This method missed its check: for six elements, differences between mean shifts were 0.32 V off, where 0.25 was allowed and predicting no change gives 0.44. That supports a large change's direction, and not its size. The other quantities are unchecked. No measured shift was compared for Ce. No measured shift was compared for Sn.", "limits": "There is no silicon channel, gate metal or fixed charge, and the layer was put at the interface by hand. The potentials have no explicit long-range electrostatics. PET-MAD's energies favour large dipoles more than r²SCAN's do, so it probably exaggerates differences between layers. The slab's free faces can set its gap. The melt's height is fixed by an assumed volume for each oxide, which the added thickness mostly repeats.", "note": "This is one small glass. Its step scatters from glass to glass by 0.6 to 1.2 V, depending on the layer, so only the mean of many is a prediction. A state's shares are as the DFT code divides it among the atoms, and another division would give other shares.", "zero_of_the_shifts": "The blank only adds HfO₂ to HfO₂, which should shift nothing, yet its vacuum step lies 0.26 ± 0.05 V from that of the stack with no layer, for an unknown cause. So the zero of these shifts is unsure by about that much, and those from the blank were mostly more negative than the measured ones. This layer's mean shift is negative from the blank and positive from the stack with no layer, so the calculation doesn't show which way it moves a threshold.", "threshold_shift_of_all_cells_V": {"mean": -0.17, "standard_error": 0.061, "cells": 120, "mean_from_the_stack_with_no_layer": 0.108}, "r2SCAN": {"vacuum_step_hafnia_less_silica_eV": -1.909, "slab_gap_eV": 1.459, "highest_filled_state_shares": {"O": 0.95, "Si": 0.02, "Hf": 0.01, "Sn": 0.0, "Ce": 0.01}, "lowest_empty_state_shares": {"O": 0.04, "Si": 0.0, "Hf": 0.0, "Sn": 0.0, "Ce": 0.96}, "threshold_shift_V": 0.229, "largest_force_left_eV_per_angstrom": 0.067, "dopants": {"Ce": {"effective_coordination_number": 4.82, "oxygen_bond_angstrom": 2.229, "share_of_its_oxygens_on_Si": 0.45, "share_of_its_oxygens_on_Hf": 0.64}, "Sn": {"effective_coordination_number": 5.24, "oxygen_bond_angstrom": 2.034, "share_of_its_oxygens_on_Si": 0.38, "share_of_its_oxygens_on_Hf": 0.54}}, "Si_O_Si_bridges": 40, "oxygens_on_one_Si": 18, "O_O_bonds": 0}, "structure_from_the_learned_potentials": {"cell_angstrom": [10.5, 10.5, 30.0], "elements": "O O Si O O Si O Si Si O O O Si O O O O O O O O O O Si O O O O O Si Si O Si Si O O O O Si O O O O Si Si O Si Si Si O O Si Si O Si O O O Si O O O Si O Si O O Si O O O Si O O Hf O O O Hf O Hf O O O O O O Hf O O Hf O O O O O Hf O Hf O Hf O Hf O Hf Hf O Hf Hf Hf O Hf O O Hf O O Hf O Hf O Hf O O O O O O O O Hf Hf O Hf O O O O Hf O Hf O O O O Sn O O O O O O O O Sn O Ce Sn O O O O Sn O Sn O Ce Sn", "tags": "101110010000011110111100011001100101111000100010100000101101001000011010121221211211122112111121122211222212222121212122112212211112111222211212111111111111111111111111", "positions_angstrom": [[6.392, 7.508, 11.5], [4.267, 9.809, 9.097], [2.189, 2.66, 10.927], [10.196, 7.686, 17.092], [0.764, 2.064, 11.505], [1.011, 0.326, 7.05], [6.202, 9.382, 7.176], [7.488, 0.211, 12.391], [4.406, 6.244, 7.518], [1.91, 1.123, 5.948], [3.037, 5.492, 7.909], [6.726, 3.792, 5.489], [10.164, 8.204, 6.937], [1.231, 6.728, 10.21], [8.491, 2.527, 18.749], [5.539, 4.236, 17.339], [8.614, 3.381, 11.843], [7.624, 4.59, 7.907], [2.158, 9.257, 10.674], [6.603, 10.304, 13.663], [1.601, 7.761, 12.624], [2.887, 1.29, 10.309], [8.337, 10.475, 8.167], [10.288, 6.881, 9.478], [7.386, 8.302, 9.215], [1.983, 3.758, 9.696], [8.08, 9.453, 11.548], [5.408, 3.419, 7.77], [9.9, 5.67, 8.472], [4.905, 7.752, 12.18], [8.795, 4.887, 16.111], [10.489, 1.35, 7.755], [3.357, 1.663, 6.475], [2.2, 7.648, 11.139], [8.288, 2.269, 6.835], [3.756, 7.16, 11.15], [2.458, 2.799, 15.857], [8.198, 8.772, 15.741], [7.739, 8.055, 10.764], [9.252, 4.658, 5.985], [2.946, 2.609, 7.756], [0.332, 9.541, 6.324], [4.432, 9.269, 12.534], [2.288, 4.052, 8.084], [7.985, 3.82, 6.516], [8.599, 2.178, 9.471], [7.696, 2.678, 10.727], [4.647, 9.438, 7.556], [2.806, 10.332, 9.624], [0.233, 6.815, 6.302], [1.908, 10.267, 8.274], [6.268, 4.406, 8.76], [8.918, 1.454, 8.073], [4.84, 5.424, 6.152], [6.301, 5.828, 17.178], [10.433, 8.205, 8.551], [4.925, 7.018, 13.609], [6.566, 3.734, 10.189], [7.622, 9.087, 7.83], [9.098, 7.123, 10.622], [4.16, 0.255, 6.702], [5.475, 5.844, 8.727], [9.511, 7.753, 15.658], [4.175, 7.852, 7.308], [10.364, 5.351, 6.94], [8.543, 8.26, 6.777], [1.026, 4.237, 7.083], [4.642, 6.107, 14.902], [3.856, 4.812, 14.428], [4.233, 2.712, 5.558], [6.954, 1.368, 11.388], [5.255, 3.833, 6.174], [5.608, 6.009, 18.831], [6.727, 0.78, 24.451], [6.432, 2.544, 16.471], [6.73, 4.279, 24.461], [1.476, 0.778, 24.452], [5.639, 0.79, 20.849], [2.771, 9.52, 24.083], [3.353, 2.502, 18.891], [4.25, 4.314, 19.074], [9.497, 2.527, 22.692], [10.073, 1.005, 16.835], [3.065, 9.787, 18.625], [8.084, 4.466, 20.257], [9.169, 7.779, 24.504], [6.775, 6.026, 22.499], [4.342, 0.742, 19.24], [2.938, 5.757, 18.613], [6.772, 9.529, 22.494], [1.734, 6.022, 20.344], [2.907, 9.292, 14.882], [5.755, 7.815, 20.928], [8.342, 9.61, 18.587], [6.776, 2.536, 22.497], [0.062, 5.997, 19.118], [6.796, 9.446, 17.072], [1.524, 6.024, 22.499], [2.774, 2.523, 24.085], [6.728, 7.78, 24.453], [7.011, 9.463, 20.376], [5.939, 1.984, 18.55], [8.023, 9.526, 24.078], [4.244, 9.522, 22.692], [0.11, 0.777, 22.978], [8.024, 2.525, 24.082], [0.385, 1.106, 14.394], [8.024, 6.026, 24.084], [2.773, 6.021, 24.087], [0.109, 7.776, 22.978], [3.917, 7.773, 24.51], [1.828, 2.523, 20.415], [3.922, 4.272, 24.511], [8.131, 7.589, 20.099], [5.358, 7.774, 22.982], [2.839, 7.75, 20.203], [4.246, 6.024, 22.699], [9.177, 0.112, 15.189], [1.476, 7.773, 24.454], [0.113, 4.277, 22.982], [0.577, 2.523, 18.784], [9.7, 0.82, 19.05], [9.168, 0.774, 24.503], [9.495, 9.528, 22.686], [10.069, 4.227, 16.979], [3.916, 0.768, 24.505], [1.526, 2.533, 22.498], [10.308, 8.854, 14.709], [0.362, 4.142, 20.835], [2.933, 0.751, 20.722], [1.822, 9.511, 20.37], [5.363, 4.276, 22.986], [3.862, 6.888, 16.141], [7.05, 2.468, 20.254], [2.97, 3.339, 12.173], [4.249, 2.526, 22.698], [1.522, 9.524, 22.496], [9.172, 4.274, 24.505], [5.358, 0.774, 22.98], [0.38, 7.844, 20.846], [6.821, 6.074, 20.449], [1.479, 4.276, 24.46], [8.164, 0.74, 20.512], [9.496, 6.026, 22.695], [2.88, 4.308, 20.667], [10.015, 2.515, 12.938], [8.771, 0.856, 13.235], [7.861, 3.642, 15.646], [5.092, 9.963, 16.24], [0.366, 0.867, 20.796], [10.301, 3.682, 14.482], [6.251, 7.543, 17.252], [5.171, 2.124, 15.029], [6.115, 5.794, 15.533], [0.56, 2.599, 16.034], [3.295, 1.008, 13.529], [1.724, 9.724, 13.437], [3.475, 2.937, 14.116], [5.696, 9.629, 18.856], [7.52, 0.778, 16.25], [0.398, 9.602, 18.944], [7.926, 5.506, 17.428], [4.708, 10.323, 14.318], [5.594, 4.162, 20.711], [9.785, 7.907, 19.003], [9.158, 6.217, 15.209], [3.922, 7.811, 18.016], [9.729, 4.145, 19.075]]}, "structure_after_r2SCAN": {"cell_angstrom": [10.5, 10.5, 30.0], "elements": "O O Si O O Si O Si Si O O O Si O O O O O O O O O O Si O O O O O Si Si O Si Si O O O O Si O O O O Si Si O Si Si Si O O Si Si O Si O O O Si O O O Si O Si O O Si O O O Si O O Hf O O O Hf O Hf O O O O O O Hf O O Hf O O O O O Hf O Hf O Hf O Hf O Hf Hf O Hf Hf Hf O Hf O O Hf O O Hf O Hf O Hf O O O O O O O O Hf Hf O Hf O O O O Hf O Hf O O O O Sn O O O O O O O O Sn O Ce Sn O O O O Sn O Sn O Ce Sn", "tags": "101110010000011110111100011001100101111000100010100000101101001000011010121221211211122112111121122211222212222121212122112212211112111222211212111111111111111111111111", "positions_angstrom": [[6.506, 7.51, 11.461], [4.267, 9.809, 9.097], [2.145, 2.641, 10.84], [10.59, 7.469, 16.68], [0.69, 2.092, 11.34], [1.011, 0.326, 7.05], [6.202, 9.382, 7.176], [7.619, 0.169, 12.288], [4.406, 6.244, 7.518], [1.91, 1.123, 5.948], [3.037, 5.492, 7.909], [6.726, 3.792, 5.489], [10.164, 8.204, 6.937], [1.261, 6.69, 10.145], [8.98, 2.282, 18.45], [5.917, 4.051, 16.856], [8.612, 3.395, 11.85], [7.624, 4.59, 7.907], [2.183, 9.193, 10.632], [6.756, 10.092, 13.494], [1.881, 7.607, 12.558], [2.862, 1.258, 10.297], [8.337, 10.475, 8.167], [10.288, 6.881, 9.478], [7.386, 8.302, 9.215], [1.96, 3.77, 9.665], [8.259, 9.468, 11.413], [5.408, 3.419, 7.77], [9.9, 5.67, 8.472], [4.979, 7.732, 11.991], [9.302, 4.592, 15.544], [10.489, 1.35, 7.755], [3.357, 1.663, 6.475], [2.31, 7.554, 11.018], [8.288, 2.269, 6.835], [3.882, 7.146, 10.898], [2.773, 2.727, 15.615], [8.552, 8.566, 15.384], [7.826, 8.058, 10.725], [9.252, 4.658, 5.985], [2.946, 2.609, 7.756], [0.332, 9.541, 6.324], [4.493, 9.233, 12.368], [2.288, 4.052, 8.084], [7.985, 3.82, 6.516], [8.599, 2.178, 9.471], [7.706, 2.689, 10.722], [4.647, 9.438, 7.556], [2.808, 10.312, 9.605], [0.233, 6.815, 6.302], [1.908, 10.267, 8.274], [6.268, 4.406, 8.76], [8.918, 1.454, 8.073], [4.84, 5.424, 6.152], [6.756, 5.626, 16.709], [10.433, 8.205, 8.551], [4.955, 6.979, 13.394], [6.562, 3.732, 10.193], [7.622, 9.087, 7.83], [9.144, 7.091, 10.633], [4.16, 0.255, 6.702], [5.475, 5.844, 8.727], [9.872, 7.562, 15.26], [4.175, 7.852, 7.308], [10.364, 5.351, 6.94], [8.543, 8.26, 6.777], [1.026, 4.237, 7.083], [4.961, 5.934, 14.589], [4.297, 4.601, 14.071], [4.233, 2.712, 5.558], [6.996, 1.358, 11.383], [5.255, 3.833, 6.174], [6.099, 5.747, 18.406], [7.215, 0.536, 24.046], [6.776, 2.34, 16.096], [7.218, 4.035, 24.056], [1.964, 0.534, 24.047], [6.102, 0.578, 20.442], [3.259, 9.276, 23.678], [3.82, 2.271, 18.476], [4.729, 4.079, 18.675], [9.985, 2.284, 22.287], [10.466, 0.718, 16.562], [3.503, 9.544, 18.261], [8.55, 4.254, 19.876], [9.656, 7.536, 24.099], [7.263, 5.782, 22.095], [4.802, 0.506, 18.821], [3.419, 5.535, 18.271], [7.26, 9.286, 22.089], [2.208, 5.782, 19.958], [3.162, 9.32, 14.801], [6.218, 7.564, 20.52], [8.767, 9.374, 18.204], [7.264, 2.292, 22.093], [0.556, 5.768, 18.714], [7.178, 9.255, 16.72], [2.011, 5.78, 22.095], [3.262, 2.28, 23.681], [7.216, 7.537, 24.048], [7.48, 9.206, 19.992], [6.393, 1.817, 18.174], [8.511, 9.282, 23.673], [4.732, 9.278, 22.287], [0.598, 0.534, 22.573], [8.512, 2.282, 23.677], [0.603, 1.158, 14.163], [8.512, 5.782, 23.68], [3.26, 5.777, 23.682], [0.597, 7.532, 22.574], [4.405, 7.53, 24.105], [2.315, 2.284, 19.99], [4.41, 4.028, 24.107], [8.593, 7.334, 19.686], [5.846, 7.53, 22.577], [3.301, 7.522, 19.855], [4.734, 5.78, 22.294], [9.524, -0.054, 14.923], [1.963, 7.529, 24.05], [0.6, 4.033, 22.577], [1.062, 2.297, 18.317], [10.13, 0.55, 18.704], [9.656, 0.53, 24.098], [9.983, 9.284, 22.282], [10.429, 4.015, 16.695], [4.404, 0.524, 24.1], [2.014, 2.29, 22.094], [10.644, 8.743, 14.367], [0.836, 3.895, 20.423], [3.416, 0.525, 20.318], [2.284, 9.285, 19.974], [5.851, 4.032, 22.581], [4.196, 6.605, 15.881], [7.507, 2.222, 19.889], [2.911, 3.31, 12.085], [4.736, 2.282, 22.294], [2.01, 9.281, 22.091], [9.659, 4.031, 24.101], [5.845, 0.53, 22.575], [0.843, 7.596, 20.444], [7.274, 5.83, 20.041], [1.967, 4.032, 24.055], [8.62, 0.476, 20.157], [9.984, 5.783, 22.291], [3.352, 4.057, 20.27], [10.072, 2.533, 12.855], [8.918, 0.81, 13.109], [8.185, 3.395, 15.234], [5.416, 9.897, 16.1], [0.854, 0.644, 20.386], [10.488, 3.699, 14.4], [6.615, 7.347, 16.852], [5.426, 1.893, 14.726], [6.487, 5.682, 15.076], [0.926, 2.391, 15.921], [3.51, 0.933, 13.258], [2.027, 9.629, 13.22], [3.701, 2.804, 13.855], [6.139, 9.378, 18.525], [7.892, 0.581, 15.954], [0.84, 9.34, 18.564], [8.359, 5.289, 16.889], [4.9, 10.284, 14.187], [6.061, 3.937, 20.319], [10.244, 7.649, 18.595], [9.559, 6.052, 14.753], [4.389, 7.578, 17.709], [10.173, 3.934, 18.718]]}, "run_times": ["melt and quench of 2 cells with the learned potential PET-MAD, 64 runs (168 atoms): 2,030 to 7,468 s each on 4 vCPUs (AMD EPYC, Intel Xeon).", "r²SCAN relaxation, 128 runs (168 atoms): 374 to 7,427 s each on 16 vCPUs (AMD EPYC, Intel Xeon).", "HSE06 single point, 3 runs (168 atoms): 549 to 1,929 s each on 16 vCPUs (AMD EPYC, Intel Xeon)."]}